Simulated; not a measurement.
{"formula": "Rb3VBr7", "space_group": "Cm", "property": "effective masses", "method": {"name": "r²SCAN+U+rVV10 without spin–orbit coupling or phonons, as the bare bands' conductivity masses, averaged over each edge's carriers at 300 K", "program": "The DFT code and BoltzTraP2 26.3.1"}, "notes": ["A carrier's mass is the harmonic mean over directions.", "The distance to the next band is the least at one k-point, among the states within 0.1 eV of the edge.", "A density-of-states mass is that of one band with both spins which would hold as many carriers.", "The moments are held in their order, which a real crystal may have lost at 300 K. Another order, even of nearly the same energy, can halve or double a heavy mass.", "These masses can depend strongly on the U, and with the same U two codes differed by a quarter in one of our tests. Real carriers in such a crystal may hop as small polarons, which are left out.", "Coordinates of k are in the reciprocal axes of the conventional cell.", "The remaining notes are on the crystal's structure and ground state.", "In our tests on five chlorides and bromides, the gap in r²SCAN with a U was up to 1.5 eV too narrow.", "r²SCAN+U+rVV10 can choose the wrong magnetic order, or give one to a crystal that really has none.", "A U can give moments to a compound with one d electron that really has none, as it does the metal SrVO₃, and VO₂, whose ions really pair."], "caution": "Some of these results are doubtful; see the notes after them.", "values": {"electron_mass_mₑ": 2.6, "electron_masses_by_direction_mₑ": {"along a": 1.6, "along b": 2.0, "normal to the ab plane": 40}, "electron_density_of_states_mass_mₑ": 1.9, "effective_density_of_conduction_states_at_300_K_per_cm3": 6.6e+19, "conduction_bottom_at": "zone-boundary point k = (0, 0, 0.5)", "distance_to_the_next_conduction_band_of_its_spin_eV": 0.03, "distance_to_the_conduction_bottom_of_the_other_spin_eV": 1.13, "hole_mass_mₑ": 3.1, "hole_masses_by_direction_mₑ": {"at 6° from a": 2.1, "along b": 2.8, "at 6° from the normal to the ab plane": 7.6}, "hole_density_of_states_mass_mₑ": 2.8, "effective_density_of_valence_states_at_300_K_per_cm3": 1.2e+20, "valence_top_at": "zone-boundary point k = (0, 0, 0.5)", "distance_to_the_next_valence_band_of_its_spin_eV": 0.0, "distance_to_the_valence_top_of_the_other_spin_eV": 0.07}, "structure": {"cell": {"a": 9.245, "b": 10.011, "c": 8.765, "beta": 107.96}, "sites": [["Rb", "2a", 0, 0, 0], ["Rb", "4b", 0.0724, 0.2673, 0.5384], ["V", "2a", 0.4899, 0, 0.0543], ["Br", "2a", 0.3606, 0, 0.2772], ["Br", "2a", 0.6099, 0, 0.8366], ["Br", "2a", 0.8749, 0, 0.5949], ["Br", "4b", 0.1648, 0.3249, 0.197], ["Br", "4b", 0.3092, 0.1736, 0.9038]], "relaxed_in": "r²SCAN+U+rVV10 (U = 1 eV on V)", "starting_structure": "a calculated one from the Alexandria database"}, "ground_state": {"method": "r²SCAN+U+rVV10", "program": "dft", "energy_above_hull_meV_per_atom": 88, "magnetic_order": "ferromagnetic", "kind_of_order_is_decided_in_this_method": false}, "notes_on_the_results": {"notes": ["The gap of these bands, 0.70 eV, is well under HSE06's, 1.53, but HSE06 can overstate the gaps of such compounds, so either may be the nearer.", "The remaining notes are on the crystal's structure and ground state.", "The magnetic order is undecided, since the lowest states are too close to rank with confidence."], "on_the_method": {"known_error": "We have no test on magnets or on bands as narrow as its holes', whose masses depend strongly on the functional and the U, and whose real carriers often hop as small polarons."}}, "run_times": {"this_property": ["r²SCAN+U+rVV10 single point with band energies, 5 runs (11 atoms, 120 k-points, spin-polarised): from 15 s (bands at 44 k-points) to 44 s (bands at 320 k-points) on 16 vCPUs (AMD EPYC), summing to 2.8 min.", "BoltzTraP2, band interpolation and Boltzmann transport (11 atoms, 13 bands, 538 irreducible k-points): 8 s on 4 vCPUs (AMD EPYC).", "Together these used 45 vCPU-minutes."]}}